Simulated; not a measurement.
{"formula": "LaAsO4", "space_group": "P2_1/c", "property": "lattice thermal conductivity", "of": {"temperature_K": 600}, "method": {"name": "the phonons' Boltzmann equation with three-phonon, four-phonon and isotope scattering, and wave-like tunnelling between branches, on forces from r²SCAN", "program": "The DFT code, phono3py 4.13 and FourPhonon 1.3, with our own scripts for the force constants", "known_error": "In our test of r²SCAN near 300 K on 7 crystals with such strongly damped phonons, it was typically a factor of 1.4 from the measured value, and mostly too low."}, "notes": ["The crystal is taken as perfectly ordered, and any mixing of its elements on one kind of site, as in a solid solution, would usually lower the conductivity, and greatly if their masses differ widely.", "The conductivity is a mean over directions, for the perfect lattice as it is at 0 K, whether or not that survives to this temperature.", "The force constants were fitted to the forces in 70 randomly displaced supercells, with Born charges found by perturbation theory with r²SCAN.", "The strongest bonds set the cubic forces' share, which says little of a loosely held atom.", "The carriers' medians are weighted by the heat that each mode carries, and that of the free path needn't be the product of the other two. These medians follow whichever modes still carry the heat, so more scattering can raise them.", "Branches are counted from the lowest at each wavevector.", "The phonons' mesh has 245 wavevectors, and a listed mode's share of the heat is that of all its equivalent wavevectors together. The modes nearest Γ also stand for the longer waves that the mesh misses, so their shares, and those of the lowest frequencies, depend on the mesh. The four-phonon rates are sampled at random, so the lifetime and share of a mode that is scattered mostly that way can be far off.", "Tunnelling between branches is in the conductivity, and is left out of the shares of the heat and of the medians.", "The grains' walls are taken to scatter every phonon. The values by axis within one grain have the bulk crystal's tunnelling.", "An element's sites are numbered in the order in which the structure lists them.", "Wavevectors q are in the reciprocal axes of the conventional cell.", "The remaining notes are on the crystal's structure and ground state.", "The gap in r²SCAN is typically 20 to 30% too narrow, by our tests."], "caution": "Some of these results are doubtful; see the notes after them.", "values": {"conductivity_W_per_m_K": 1.6, "conductivity_by_axis_W_per_m_K": {"a": 1.8, "b": 1.5, "c": 1.7}, "principal_conductivities_W_per_m_K": [1.4, 1.5, 1.8], "isotopically_pure_conductivity_W_per_m_K": 1.6, "conductivity_in_100_nm_grains_W_per_m_K": 1.5, "conductivity_by_axis_within_one_100_nm_grain_W_per_m_K": {"a": 1.7, "b": 1.4, "c": 1.6}, "frequency_below_which_heat_is_carried_in_100_nm_grains_cm-1": {"50%": 61, "90%": 401}, "percent_of_heat_by_the_lowest_three_branches_in_100_nm_grains": 59, "lattice_thermal_diffusivity_mm2_per_s": 0.58, "isochoric_heat_capacity_MJ_per_m3_K": 2.72, "heat_carriers": {"median_free_path_nm": 5.7, "median_speed_km_per_s": 2.4, "median_lifetime_ps": 2.2, "percent_of_heat_capacity_that_carries_half_the_heat": 1.0}, "frequency_below_which_heat_is_carried_cm-1": {"50%": 58, "90%": 381}, "percent_of_heat_by_frequency_cm-1": {"0 to 50": 40, "50 to 100": 32, "100 to 150": 9, "150 to 200": 5, "200 to 250": 2, "250 to 300": 1, "300 to 350": 1, "350 to 400": 3, "400 to 450": 2, "450 to 500": 4, "over 500": 3}, "percent_of_heat_by_branch": {"1": 25, "2": 22, "3": 17, "4": 3, "5": 2, "6": 2, "7 to 72": 30}, "modes_that_carry_the_most_heat": [{"branch": 3, "at": "q = (1/7, 0, 0)", "equivalent_wavevectors": 2, "frequency_cm-1": 47, "speed_km_per_s": 5.2, "lifetime_ps": 5.3, "percent_of_heat": 2.6}, {"branch": 3, "at": "q = (0, 1/7, 0)", "equivalent_wavevectors": 2, "frequency_cm-1": 38, "speed_km_per_s": 5.5, "lifetime_ps": 5.5, "percent_of_heat": 2.3}, {"branch": 2, "at": "q = (0, 1/7, 0)", "equivalent_wavevectors": 2, "frequency_cm-1": 20, "speed_km_per_s": 3.0, "lifetime_ps": 18, "percent_of_heat": 2.2}, {"branch": 1, "at": "q = (0, 0, 1/5)", "equivalent_wavevectors": 2, "frequency_cm-1": 25, "speed_km_per_s": 2.4, "lifetime_ps": 19, "percent_of_heat": 2.1}, {"branch": 1, "at": "q = (0, 1/7, 1/5)", "equivalent_wavevectors": 4, "frequency_cm-1": 29, "speed_km_per_s": 2.4, "lifetime_ps": 12, "percent_of_heat": 2.1}, {"branch": 3, "at": "q = (1/7, 1/7, 0)", "equivalent_wavevectors": 4, "frequency_cm-1": 54, "speed_km_per_s": 4.5, "lifetime_ps": 3.4, "percent_of_heat": 2.0}, {"branch": 1, "at": "q = (1/7, 0, −1/5)", "equivalent_wavevectors": 2, "frequency_cm-1": 25, "speed_km_per_s": 2.9, "lifetime_ps": 13, "percent_of_heat": 2.0}, {"branch": 3, "at": "q = (1/7, 0, −1/5)", "equivalent_wavevectors": 2, "frequency_cm-1": 47, "speed_km_per_s": 5.3, "lifetime_ps": 3.8, "percent_of_heat": 1.9}], "heat_capacity_weighted_anharmonic_linewidth_percent_of_frequency": 4.9, "cubic_forces_at_classical_thermal_displacements_percent_of_harmonic": 22, "four_phonon_percent_of_heat_carrying_phonons_scattering": 17, "tunnelling_percent_of_conductivity": 33}, "structure": {"cell": {"a": 6.777, "b": 7.234, "c": 8.448, "beta": 126.32}, "sites": [["La", "4e", 0.1829, 0.1544, 0.2823], ["As", "4e", 0.3094, 0.6632, 0.1958], ["O", "4e", 0.1067, 0.6597, 0.6103], ["O", "4e", 0.1791, 0.0019, 0.7471], ["O", "4e", 0.3416, 0.6086, 0.0174], ["O", "4e", 0.3986, 0.2142, 0.1195]], "relaxed_in": "r²SCAN", "starting_structure": "a calculated one from the Materials Project"}, "ground_state": {"method": "r²SCAN", "program": "dft", "energy_above_hull_meV_per_atom": 0, "magnetic_order": "none"}, "notes_on_the_results": {"notes": ["The direction of the lowest principal value lies 14° from the normal to a and b.", "The conductivity would be 17% higher without four-phonon scattering, and unchanged in the relaxation-time approximation.", "Our own correction for the longest sound waves, which phono3py's mesh samples poorly, gives 10% of the conductivity.", "Tunnelling isn't calculated again for the mean values without four-phonon scattering, with one isotope of each element and in grains, but is held at 0.53 W/(m K).", "By the fitted force constants, the lowest optical mode at Γ is 73 cm⁻¹, with 61% of its kinetic energy on La and 31% on O (14% on O4); and the lowest mode of the waves that double the cell, at q = (0, 0, 1/2), is 48 cm⁻¹, moving the atoms mostly along a, with 55% of its kinetic energy on La, 25% on O and 19% on As.", "At 600 K its phonons are strongly damped. Heat then also shifts their frequencies, which is left out, and can change the value by a third or more.", "A separate calculation of its harmonic spectrum, by frozen waves, found no imaginary mode at its own wavevectors."]}, "run_times": {"this_property": ["Drawing of randomly displaced supercells: 3 s on 4 vCPUs (Intel Xeon).", "r²SCAN single point, 74 runs: from 10 s (96 atoms, 2 k-points) to 49 s (120 atoms, 2×2×2 k-mesh) on 16 vCPUs (AMD EPYC), summing to 27 min.", "r²SCAN DFPT permittivity and Born charges with their ground state (24 atoms, 36 k-points, further k-points of its own for the field's response): 23 s on 16 vCPUs (AMD EPYC).", "phono3py and FourPhonon, phonon Boltzmann transport with three-phonon scattering and randomly sampled four-phonon processes, after a fit of force constants to given forces (24 atoms, 245 three-phonon q-points): 8.8 min on 16 vCPUs (AMD EPYC).", "Together these used 9.7 vCPU-hours."]}}